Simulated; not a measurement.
{"formula": "MgZrNiRh", "space_group": "F-43m", "property": "optical response and colour of a metal", "method": {"name": "r²SCAN", "program": "dft", "known_error": "In our tests on 21 metals, its reflectance near 633 nm missed the measured one by 4 percentage points in the median, but by 19 to 28 in copper, TiN and AuAl₂, and in an earlier test by 38 in VN."}, "notes": ["The spectrum is that of independent particles, without local fields or spin–orbit coupling. The free electrons' damping isn't calculated, but taken as 0.1 eV. The transitions between bands are smeared by 0.1 eV, and their lifetimes, which would smooth peaks and dips, are left out.", "A reflectance is a flat surface's at normal incidence, and the colour is that of its mirror reflection in daylight. They and ε are means over polarisations. The film is free-standing and has that mean ε, and the sunlight is AM1.5G. The sphere is far smaller than the wavelength, and a value for a range is a mean over photon energy. The dip is the lowest clear local minimum from 390 to 750 nm, and its place is only rough.", "The lowest plasmon is taken as the first energy at which ε₁ rises through zero with an ε₂ under 2, or under 5 if that zero is sharp. The strongest peak of energy loss can lie far higher. Over 8 eV ε₁ often grazes zero, so the plasmon can be many eV wide, and another zero could have counted. Its energy hasn't been tested against measurement."], "values": {"unscreened_plasma_energy_of_free_electrons_eV": 5.16, "lowest_plasmon_eV": 13.86, "interband_onset_eV": null, "reflectance_percent": {"450 nm": 45, "550 nm": 43, "633 nm": 43, "650 nm": 41}, "permittivity_at_633_nm": {"ε1": 4.6, "ε2": 13}, "dip_in_reflectance": {"wavelength_nm": 700, "reflectance_percent": 35}, "interband_ε2": {"0.5 eV": 81, "0.75 eV": 35, "1 eV": 14, "1.25 eV": 13, "1.5 eV": 8.3, "2 eV": 13, "3 eV": 16, "5 eV": 9.1}, "colour_CIELAB": {"L*": 72, "a*": 1, "b*": -1, "C*": 1}, "sunlight_absorbed_by_an_opaque_piece_percent": 43, "daylight_through_a_10_nm_film_percent": 32, "absorption_of_a_small_sphere_in_water_um2_per_um3": {"400 to 700 nm": 14, "700 to 1350 nm": 9.8}, "mean_interband_ε2_from_800_to_2500_nm": 25}, "structure": {"cell": {"a": 6.305}, "sites": [["Mg", "4a", 0, 0, 0], ["Zr", "4b", 0.5, 0.5, 0.5], ["Ni", "4c", 0.25, 0.25, 0.25], ["Rh", "4d", 0.75, 0.75, 0.75]], "relaxed_in": "r²SCAN", "starting_structure": "a calculated one from the Alexandria database"}, "ground_state": {"method": "r²SCAN", "program": "dft", "energy_above_hull_meV_per_atom": 59, "magnetic_order": "none"}, "notes_on_the_results": {"notes": ["The mean ε₁ first rises through zero at 1.68 eV, but with an ε₂ of 8.1 that is too damped to count as a plasmon. The lowest zero that is sharp, or has little loss, is the plasmon at 13.86 eV.", "Up to 8 eV, the mean ε₂ of the transitions between bands has local peaks of 16 at 2.9 eV and 4.7 at 7.4 eV. It is already over 1 at 0.3 eV, the lowest energy that is looked at, so no onset is given. A clear window, in which it stays under 1 just above the plasmon, is looked for only where the plasmon lies under 5 eV.", "Between 0.5 and 5 eV, a small sphere of it in water absorbs with its most prominent peak at 1.61 eV, where its cross-section for each volume is 21 μm² per μm³ and ε is −2.6 + 8.1i. By 5 eV that cross-section has risen further, to 58. The sphere's plasmon needs ε₁ near −3.5 and a small ε₂."]}, "run_times": {"this_property": ["r²SCAN single point with independent-particle optics (4 atoms, 1,024 k-points, 65 bands, k·p interpolation between the k-points): 33 s on 4 vCPUs (AMD EPYC)."]}}